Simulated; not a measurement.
{"formula": "Cs3ScSe3", "space_group": "C2/m", "property": "relaxed structure and formation energy", "method": {"name": "r²SCAN+rVV10", "program": "dft"}, "notes": ["A learned potential took the relaxation's first steps, and DFT finished it. No distortion of lower symmetry was looked for, except any that an order of spins or orbitals brings, so the crystal may be unstable against one.", "The hull is built from a list of measured and predicted phases of these elements, in the same method. Most of those were relaxed by a learned potential and then loosely by DFT, which in a few left the potential's cell as it was.", "In our tests the cohesive energies of 22 transition metals missed by 0.4 eV per atom on average, and a compound carries its elements' errors in proportion.", "A label such as Cs1 counts that element's sites, in the structure's order.", "The formation energy is relative to bcc Cs, hcp Sc (ferromagnetic in r²SCAN+rVV10, unlike the real metal; the moments lower that metal by about 40 meV per Sc atom) and trigonal Se.", "Our list of phases has no other structure of this formula, so none was compared.", "The gap in r²SCAN+rVV10 is typically 20 to 30% too narrow, by our tests."], "structure": {"cell": {"a": 9.542, "b": 14.12, "c": 8.723, "beta": 103.28}, "sites": [["Cs", "4g", 0, 0.1738, 0], ["Cs", "4h", 0, 0.2638, 0.5], ["Cs", "4i", 0.3822, 0, 0.1409], ["Sc", "4i", 0.1642, 0, 0.6463], ["Se", "4i", 0.1058, 0, 0.339], ["Se", "8j", 0.2082, 0.3551, 0.223]], "relaxed_in": "r²SCAN+rVV10", "before_relaxation": {"source": "a calculated one from the Open Quantum Materials Database", "space_group": "C2/m", "cell": {"a": 9.65, "b": 14.693, "c": 8.67, "beta": 103.08}, "sites": [["Cs", "4g", 0, 0.1799, 0], ["Cs", "4h", 0, 0.2558, 0.5], ["Cs", "4i", 0.383, 0, 0.1442], ["Sc", "4i", 0.1656, 0, 0.6444], ["Se", "4i", 0.0998, 0, 0.3335], ["Se", "8j", 0.2063, 0.3595, 0.2276]]}}, "values": {"formation_energy_eV_per_atom": -1.657, "energy_above_hull_meV_per_atom": 0, "cohesive_energy_eV_per_atom": 3.75, "band_gap_eV": 2.55, "gap_is_direct": true, "least_direct_gap_eV": 2.55, "density_g_per_cm3": 3.95, "volume_Å3_per_atom": 40.85, "magnetic_order": "none", "dimensions_of_bonding": 3, "is_polar": false, "nearest_neighbours_Å": {"Sc–Se": 2.52, "Cs–Se": 3.47}, "neighbours": {"Cs1": "6 Se (2 at 3.54, 2 at 3.77 and 2 at 3.80 Å)", "Cs2": "6 Se (2 at 3.65, 2 at 3.70 and 2 at 4.19 Å) and 2 Sc at 4.13 Å [2 more Se at 4.98 Å]", "Cs3": "5 Se (1 at 3.47, 2 at 3.65 and 2 at 3.71 Å) and 1 Cs at 3.69 Å", "Sc": "4 Se (2 at 2.52 and 2 at 2.61 Å) [ScSe₄ tetrahedron, angles 94 to 116°]", "Se1": "2 Sc at 2.61 Å (86° apart) and 5 Cs (1 at 3.47, 2 at 3.80 and 2 at 4.19 Å)", "Se2": "1 Sc at 2.52 Å and 6 Cs at 3.54 to 3.77 Å"}, "shortest_distances_of_other_pairs_Å": {"Sc–Sc": 3.56}, "lowest_mixture_of_other_formulas": [{"formula": "CsScSe2", "space_group": "P6_3/mmc", "share_of_atoms": 0.571, "formation_energy_eV_per_atom": -1.867, "structure_is_from": "Alexandria"}, {"formula": "Cs2Se", "space_group": "Pnma", "share_of_atoms": 0.429, "formation_energy_eV_per_atom": -1.319, "structure_is_from": "the Materials Project"}], "energy_above_that_mixture_meV_per_atom": -24}, "notes_on_the_results": {"notes": ["Through its 4 Se, Sc shares an edge with 1 Sc. That count leaves out Cs.", "No moments survive from a start with parallel spins.", "The band gap is direct, at the zone-boundary point k = (0, 1, 0). Here k is in the reciprocal axes of the conventional cell."], "on_the_method": {"known_error": "On compounds with a large volume per atom in our tests, it missed measured formation enthalpies by 0.06 eV per atom and volumes by 1.7% on average. Its competing phases and elements may have used any of our builds. Put on one zero, their energies agreed within 0.13 meV per atom in nine of ten, but about one magnetic run in fifty ended in another state."}}, "run_times": {"relaxation_and_ground_state": ["The learned potential PET-MAD, first guess at the structure, which DFT may not use (14 atoms): 18 s on 4 vCPUs (AMD EPYC).", "r²SCAN+rVV10 single point (14 atoms, 16 k-points, spin-polarised): 33 s on 4 vCPUs (Intel Xeon).", "r²SCAN+rVV10 relaxation, 2 runs (14 atoms): 10 s (84 k-points, 2 steps) and 49 s (16 k-points, 8 steps) on 16 vCPUs.", "r²SCAN+rVV10 single point with band energies (14 atoms, 16 k-points, bands at 52 k-points): 16 s on 16 vCPUs (Intel Xeon).", "r²SCAN+rVV10 single point with band energies (14 atoms, 16 k-points, bands at 10 k-points): 10 s on 4 vCPUs (AMD EPYC).", "Together these used 24 vCPU-minutes."]}}